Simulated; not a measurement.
{"formula": "La2MnPd3Sb4", "space_group": "P-4m2", "property": "orbital make-up of the electronic states", "method": {"name": "r²SCAN, with Löwdin's projections of the states", "program": "our DFT code", "known_error": "In our tests on 61 crystals, our DFT code and VASP agreed within 0.05 eV on a centre and 1 point on a share nine times in ten, but another choice of orbitals often changes a share by 10 to 60% of itself, and typically moves a centre by 0.1 eV, or by 0.3 for an early metal's d and 0.7 for a metal's p."}, "notes": ["Our DFT code projects the states on free atoms' orbitals, made orthogonal by Löwdin's method, and our own script averages over energy, so counts and shares are approximate.", "A shell's centre is the mean energy of the middle 80% of its filled states, over all its element's atoms, and its marks are the means around their 10% and 90% points. Its count includes its share of the bonds, so a formally empty shell has one too.", "Energies are from the Fermi level, and states are counted down to −12 eV, or −17 for La 5d, Sb 5s and Sb 5p. A shell may have gaps between its marks, so its centre is a mean and needn't be a level. Weight in a distant band can pull a mark far out, and the centre too.", "Densities of states are of both spins, and are converged to about 5%, except beside narrow peaks and in dips. Those at the Fermi level are averaged over about 0.1 eV, so beside a steep edge they take in its tail.", "The rest of the states lies in shells that aren't named, such as most elements' outer s, or in no orbital, as between the atoms. Most metals' empty p shells aren't projected on, so their neighbours' counts and shares take in part of that weight.", "The d shell of La is wide enough to take in part of the neighbours' states, so its weight in the filled states and at the Fermi level can be too high.", "The f shell of La is empty in the free atom, so its count is mixed in from other states, and its weight in the filled states and at the Fermi level depends much on the projection.", "These states are calculated without spin–orbit coupling, which would split Sb 5p.", "The remaining notes are on the crystal's structure and ground state.", "r²SCAN can give a metal moments that are too large, or that the real one lacks, and can choose the wrong order."], "values": {"filled_shells": {"La 5d": {"electrons_per_atom": 2.1, "centre_eV": -2.66, "lower_mark_eV": null, "upper_mark_eV": -0.5}, "La 4f": {"electrons_per_atom": 0.2, "centre_eV": -1.75, "lower_mark_eV": -4.8, "upper_mark_eV": -0.3}, "Mn 3d": {"electrons_per_atom": 5.5, "centre_eV": -3.41, "lower_mark_eV": -4.6, "upper_mark_eV": -1.4}, "Pd 4d": {"electrons_per_atom": 9.4, "centre_eV": -3.52, "lower_mark_eV": -5.1, "upper_mark_eV": -1.8}, "Sb 5s": {"electrons_per_atom": 1.6, "centre_eV": -9.97, "lower_mark_eV": -11.6, "upper_mark_eV": -4.3}, "Sb 5p": {"electrons_per_atom": 3.6, "centre_eV": -3.62, "lower_mark_eV": -5.9, "upper_mark_eV": -1.0}}, "states_at_the_fermi_level_per_eV_per_atom": 0.29, "mean_states_per_eV_per_atom_in_ranges_from_the_fermi_level": {"−1.5 to 0 eV": 0.47, "−0.3 to 0 eV": 0.36, "0 to 0.3 eV": 0.31, "0 to 1.5 eV": 0.8}, "shares_at_the_fermi_level_percent": {"La 5d": 29, "Sb 5p": 27, "Pd 4d": 19, "Mn 3d": 9, "Sb 5s": 5, "La 4f": 4, "the rest": 7}, "states_at_the_fermi_level_per_eV_per_atom_of_its_element": {"La 5d": 0.42, "La 4f": 0.058, "Mn 3d": 0.27, "Pd 4d": 0.19, "Sb 5s": 0.036, "Sb 5p": 0.2}}, "structure": {"cell": {"a": 4.538, "c": 11.269}, "sites": [["La", "2g", 0, 0.5, 0.2489], ["Mn", "1a", 0, 0, 0], ["Pd", "1b", 0.5, 0.5, 0], ["Pd", "2g", 0, 0.5, 0.6325], ["Sb", "1c", 0.5, 0.5, 0.5], ["Sb", "1d", 0, 0, 0.5], ["Sb", "2g", 0, 0.5, 0.8648]], "relaxed_in": "r²SCAN", "starting_structure": "a calculated one from the Alexandria database"}, "ground_state": {"method": "r²SCAN", "program": "our DFT code", "energy_above_hull_meV_per_atom": 48, "magnetic_order": "antiferromagnetic"}, "notes_on_the_results": {"notes": ["Part of La 5d lies far down, among the s bands, which pull its lower mark down to −7.6 eV, so that isn't given as a value.", "Within 1.5 eV of the Fermi level the density of states, per eV and atom and averaged over about 0.1 eV, is highest (4.57) at the upper end of that range. Within 1.5 eV of the Fermi level it is lowest (0.25) at −0.05 eV."]}, "run_times": {"this_property": ["Our DFT code, r²SCAN single point with density of states (20 atoms, 144 k-points, 600-point k-mesh for the density of states, spin-polarised): 2.8 min on 16 vCPUs (AMD EPYC)."]}}